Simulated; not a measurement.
{"formula": "Th2Ru2Pb", "space_group": "Cmmm", "property": "relaxed structure and formation energy", "method": {"name": "r²SCAN", "program": "our DFT code", "known_error": "On alloys and other crystals with few anions or none in our tests, it missed measured formation enthalpies by 0.05 eV per atom and volumes by 1.5% on average. Its competing phases and elements may have used any of our builds. Put on one zero, their energies agreed within 0.13 meV per atom in nine of ten, but about one magnetic run in fifty ended in another state."}, "notes": ["A learned potential took the relaxation's first steps, and DFT finished it. No distortion of lower symmetry was looked for, except any that an order of spins or orbitals brings, so the crystal may be unstable against one.", "The values with spin–orbit coupling rest on a further run, with no atom moved. All the others leave it out. In our tests on ThN and ThTe, the coupling raised the formation energy by 0.01 eV per atom in our DFT code, but by 0.06 and 0.03 in VASP.", "The hull is built from a list of measured and predicted phases of these elements, in the same method. Most of those were relaxed by a learned potential and then loosely by DFT, which in a few left the potential's cell as it was.", "In our tests the cohesive energies of 22 transition metals missed by 0.4 eV per atom on average, and a compound carries its elements' errors in proportion.", "In our tests the cohesive energies of Th to Cm missed by up to 1 eV per atom.", "Without spin–orbit coupling, which lowers free atoms of Tl, Pb, Bi and Po, the cohesive energy is too high.", "The states at the Fermi level are averaged over about 0.1 eV.", "The formation energy is relative to fcc Th, hcp Ru and fcc Pb.", "Our list of phases has no other structure of this formula, so none was compared.", "Thorium has no stable isotope, so this crystal is radioactive."], "structure": {"cell": {"a": 3.966, "b": 15.748, "c": 3.836}, "sites": [["Th", "4i", 0, 0.1486, 0], ["Ru", "4j", 0, 0.3221, 0.5], ["Pb", "2c", 0.5, 0, 0.5]], "relaxed_in": "r²SCAN", "before_relaxation": {"source": "a calculated one from the Alexandria database", "space_group": "Cmmm", "cell": {"a": 3.988, "b": 15.759, "c": 3.855}, "sites": [["Th", "4i", 0, 0.1484, 0], ["Ru", "4j", 0, 0.3206, 0.5], ["Pb", "2c", 0.5, 0, 0.5]]}}, "values": {"formation_energy_eV_per_atom": -0.542, "energy_above_hull_meV_per_atom": 0, "cohesive_energy_eV_per_atom": 6.0, "band_gap_eV": 0.0, "states_at_fermi_level_per_eV_per_atom": 0.55, "unenhanced_sommerfeld_coefficient_mJ_per_K2_per_mol_of_atoms": 1.3, "density_g_per_cm3": 12.11, "volume_Å3_per_atom": 23.96, "magnetic_order": "none", "formation_energy_with_spin_orbit_eV_per_atom": -0.551, "band_gap_with_spin_orbit_eV": 0.0, "states_at_fermi_level_with_spin_orbit_per_eV_per_atom": 0.52, "dimensions_of_bonding": 3, "is_polar": false, "nearest_neighbours_Å": {"Ru–Pb": 2.8, "Th–Ru": 2.8}, "neighbours": {"Th": "6 Ru (4 at 2.80 and 2 at 3.34 Å), 4 Pb at 3.62 Å and 4 Th (2 at 3.76 and 2 at 3.84 Å)", "Ru": "6 Th (4 at 2.80 and 2 at 3.34 Å), 1 Pb at 2.80 Å and 2 Ru at 3.02 Å", "Pb": "2 Ru at 2.80 Å (180° apart) and 8 Th at 3.62 Å"}, "shortest_distances_of_other_pairs_Å": {"Pb–Pb": 3.84}, "lowest_mixture_of_other_formulas": [{"formula": "ThRu", "space_group": "Cmcm", "share_of_atoms": 0.6, "formation_energy_eV_per_atom": -0.542, "structure_is_from": "the Materials Project"}, {"formula": "ThPb2", "space_group": "Cmmm", "share_of_atoms": 0.3, "formation_energy_eV_per_atom": -0.429, "structure_is_by_analogy": true}, {"formula": "Ru", "share_of_atoms": 0.1}], "energy_above_that_mixture_meV_per_atom": -88}, "notes_on_the_results": {"notes": ["The relaxed crystal is itself among the listed phases, one from Alexandria.", "No lower state came from starting with parallel or opposed spins."]}, "run_times": {"relaxation_and_ground_state": ["The learned potential PET-MAD, first guess at the structure, which DFT may not use (5 atoms): 21 s on 4 vCPUs (Intel Xeon).", "Our DFT code, r²SCAN single point, 12 runs: from 9 s (5 atoms, 80 k-points, spin-polarised) to 35 s (10 atoms, 160 k-points, spin-polarised, light settings) on 4 vCPUs (Intel Xeon), summing to 4.3 min.", "Our DFT code, r²SCAN single point (10 atoms, 192 k-points, spin-polarised, light settings): 17 s on 16 vCPUs (Intel Xeon).", "Our DFT code, r²SCAN relaxation (5 atoms, 320 k-points, 5 steps): 28 s on 4 vCPUs (Intel Xeon).", "Our DFT code, r²SCAN relaxation (5 atoms, 800 k-points, 4 steps): 6 s on 16 vCPUs (AMD EPYC).", "Our DFT code, r²SCAN single point with band energies (5 atoms, 384 k-points, bands at 302 k-points): 25 s on 4 vCPUs (Intel Xeon).", "Our DFT code, r²SCAN single point with density of states (5 atoms, 160 k-points, 1,280-point k-mesh for the density of states): 23 s on 4 vCPUs (Intel Xeon).", "Our DFT code, r²SCAN+SOC single point with density of states (5 atoms, 160 k-points, 1,280-point k-mesh for the density of states): 11 s on 16 vCPUs (AMD EPYC).", "Together these used 33 vCPU-minutes."]}}